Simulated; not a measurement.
{"material": "amorphous Si₇₆Zr₂₄ oxide", "family": "silicate glasses and oxynitrides", "design": {"base": "Si", "second": "Zr", "second_percent": 24, "third": null, "third_percent": 0, "fourth": null, "fourth_percent": 0, "nitrogen": 0}, "nominal_atomic_percent": {"O": 66.67, "Si": 25.33, "Zr": 8.0}, "method": "One cell of this glass, which learned potentials quenched from the melt and DFT then relaxed. One cell's values scatter about the glass's. Springs kept the hot anions from pairing. So fast a quench leaves more disorder than a real glass has, and the composition may really crystallise or unmix. VASP then calculated the cells in r²SCAN+rVV10 at one k-point, without spin. A learned potential proposes how the ions follow a strain or a field, and directions in which it slides are pinned. That can leave one cell's modulus a fifth too high. The moduli are Voigt's averages, an upper bound. Neighbours are counted within 1.32 times the cation's usual distance to its three nearest anions, and their means are over the cations. The mean bond length averages each kind of bond's median. The formation energy is from the elements' crystals and molecules, with no correction. The electrons' responses are plain r²SCAN's. The spectrum is of independent electrons on a finer mesh, with the empty bands raised by HSE06's shift. Tauc's line is fitted where α is 30,000 to 200,000 per cm, and no gap is given where it ends well below the cells' lowest transitions. The index is at 633 nm, from ε∞ in a finite field, with that spectrum's dispersion.", "check_against_measurements": {"summary": "Against measurements on dense films and bulk glasses of oxides and oxynitrides, this method's mean error, and its root-mean-square error in a change, were: density 1% low and 5% (45 cases); Young's modulus 18% low and 21% (29 cases); index 1% high and 3% (34 cases); dielectric constant κ 3% low and 37% (76 cases); Tauc gap 13% low and 23% (31 cases, and 1 with no value). Over amorphous materials of all sorts, they were 1% high and 2% for 50 bond lengths, and 1% high and 13% for 53 coordination numbers. No formation energy or thermal conductivity was compared.", "properties": {"density": {"bar": "met", "least_change_taken_as_resolved": "12%"}, "Young's modulus": {"bar": "missed, with an error in a change of 21% (23% among films), against a bar of 11% and 64% for predicting no change", "least_change_taken_as_resolved": "26%"}, "refractive index": {"bar": "missed, with an error in a change of 4.1% among films, against a bar of 3.5% and 19% for predicting no change", "least_change_taken_as_resolved": "7%"}, "dielectric constant κ": {"bar": "missed, with an error in a change of 37% (45% among films), against a bar of 15% and 90% for predicting no change", "least_change_taken_as_resolved": "57%"}, "Tauc gap": {"bar": "missed, with an error in a change of 23%, against a bar of 9% and 39% for predicting no change", "least_change_taken_as_resolved": "26%"}, "mean bond length": {"bar": "missed, with an error in a change of 2.7% among films, against a bar of 2% and 22% for predicting no change", "least_change_taken_as_resolved": "4%"}, "mean coordination number": {"bar": "missed, with an error in a change of 13% (15% among films), against a bar of 10% and 69% for predicting no change", "least_change_taken_as_resolved": "17%"}}}, "atoms_in_the_cell": {"O": 68, "Si": 26, "Zr": 8}, "density_g_per_cm3": 2.898, "youngs_modulus_gpa": 72.942, "mean_coordination": 4.353, "mean_bond_length_angstrom": 1.745, "formation_energy_ev_per_atom": -3.077, "static_dielectric_constant": 6.352, "refractive_index": 1.62, "tauc_gap_ev": 5.787, "bulk_modulus_gpa": 41.207, "shear_modulus_gpa": 30.267, "electronic_dielectric_constant": 2.578, "hse06_gap_between_levels_at_gamma_ev": 5.641, "failures": [], "structure_from_the_learned_potential": {"cubic_cell_side_angstrom": 11.357, "positions_angstrom": {"O": [[6.666, 5.394, 9.515], [2.266, 7.275, 3.934], [10.677, 5.761, 1.847], [10.872, 2.494, 10.929], [4.79, 0.184, 9.471], [8.1, 6.079, 1.719], [6.758, 3.86, 5.658], [7.065, 1.474, 2.059], [10.054, 9.488, 10.344], [1.808, 4.77, 4.296], [9.964, 9.644, 7.781], [6.744, 6.165, 3.971], [3.405, 8.531, 1.82], [9.837, 4.457, 5.794], [0.974, 7.767, 1.694], [10.932, 5.783, 7.818], [3.761, 9.427, 8.171], [5.347, 7.518, 10.16], [9.061, 3.929, 0.696], [7.644, 8.43, 2.966], [4.591, 1.892, 2.443], [3.869, 0.377, 6.602], [9.645, 1.453, 1.798], [8.437, 9.378, 5.301], [8.294, 10.989, 3.359], [1.095, 0.486, 11.26], [2.882, 9.292, 10.658], [3.485, 11.059, 1.218], [1.031, 9.957, 8.907], [0.054, 6.573, 10.855], [11.058, 2.786, 4.105], [6.976, 7.808, 8.331], [1.618, 0.293, 5.295], [3.946, 2.141, 10.99], [9.869, 8.189, 1.105], [3.347, 2.194, 4.728], [5.949, 3.821, 3.239], [9.06, 6.946, 6.475], [6.26, 2.297, 9.492], [5.32, 9.489, 0.243], [5.9, 7.182, 1.495], [6.312, 9.917, 7.135], [0.103, 6.511, 5.352], [1.749, 0.96, 2.824], [1.637, 9.692, 3.424], [10.537, 0.454, 9.255], [3.827, 11.168, 3.996], [4.84, 6.28, 7.775], [7.64, 8.413, 11.138], [4.715, 5.356, 5.259], [1.959, 2.48, 6.821], [3.901, 2.563, 8.465], [8.589, 2.243, 4.853], [9.047, 4.26, 3.318], [1.866, 3.205, 1.635], [2.023, 7.577, 8.859], [5.945, 1.468, 4.758], [8.657, 3.245, 9.015], [8.312, 1.736, 10.981], [1.403, 1.952, 9.209], [2.04, 4.429, 8.806], [2.558, 6.267, 6.339], [7.359, 1.523, 6.999], [7.497, 10.79, 9.302], [6.164, 3.531, 0.688], [6.037, 9.955, 4.412], [8.513, 10.611, 0.878], [4.462, 7.989, 5.768]], "Si": [[6.106, 8.054, 0.165], [0.302, 1.309, 10.15], [6.004, 2.713, 2.032], [2.078, 8.29, 2.716], [9.538, 2.347, 0.448], [7.564, 9.696, 4.007], [2.336, 2.936, 8.351], [10.778, 10.152, 9.056], [2.143, 11.14, 3.826], [7.083, 6.966, 2.614], [8.342, 0.452, 1.986], [4.174, 6.501, 6.298], [3.708, 9.618, 0.643], [9.012, 9.228, 0.203], [11.069, 7.097, 0.978], [2.702, 1.286, 6.04], [5.973, 6.666, 8.863], [6.046, 4.799, 4.53], [10.288, 5.921, 6.342], [4.549, 1.313, 3.975], [9.265, 5.012, 1.94], [7.145, 2.264, 5.601], [4.711, 1.778, 9.632], [9.667, 3.417, 4.564], [2.455, 9.112, 9.095], [1.651, 6.198, 4.98]], "Zr": [[8.096, 1.336, 8.841], [0.933, 6.025, 9.152], [1.549, 3.011, 3.511], [4.763, 9.938, 5.958], [7.353, 3.795, 10.403], [5.763, 9.89, 9.108], [2.576, 1.441, 0.876], [8.362, 8.691, 7.086]]}}, "structure_relaxed_by_dft": {"cubic_cell_side_angstrom": 11.344, "positions_angstrom": {"O": [[6.688, 5.397, 9.476], [2.234, 7.264, 3.932], [10.665, 5.768, 1.874], [10.883, 2.491, 10.902], [4.812, 0.187, 9.469], [8.077, 6.055, 1.708], [6.729, 3.843, 5.658], [7.067, 1.481, 2.058], [10.044, 9.466, 10.323], [1.77, 4.768, 4.323], [9.97, 9.632, 7.754], [6.74, 6.154, 3.978], [3.411, 8.534, 1.844], [9.803, 4.453, 5.794], [0.972, 7.783, 1.672], [10.909, 5.776, 7.82], [3.773, 9.414, 8.181], [5.317, 7.475, 10.172], [9.085, 3.927, 0.688], [7.649, 8.413, 2.95], [4.588, 1.891, 2.424], [3.862, 0.369, 6.599], [9.652, 1.449, 1.789], [8.429, 9.357, 5.289], [8.296, 10.976, 3.346], [1.1, 0.477, 11.257], [2.878, 9.281, 10.667], [3.501, 11.066, 1.22], [1.044, 9.948, 8.903], [0.021, 6.563, 10.845], [11.045, 2.772, 4.107], [6.912, 7.836, 8.329], [1.61, 0.313, 5.285], [3.956, 2.162, 10.97], [9.839, 8.178, 1.107], [3.351, 2.195, 4.717], [5.928, 3.82, 3.233], [9.005, 6.94, 6.507], [6.28, 2.3, 9.481], [5.321, 9.478, 0.246], [5.882, 7.166, 1.504], [6.308, 9.925, 7.108], [0.063, 6.525, 5.356], [1.748, 0.968, 2.811], [1.617, 9.686, 3.42], [10.531, 0.445, 9.247], [3.813, 11.155, 3.988], [4.811, 6.258, 7.775], [7.619, 8.396, 11.111], [4.689, 5.35, 5.253], [1.966, 2.497, 6.804], [3.918, 2.559, 8.44], [8.572, 2.233, 4.843], [9.031, 4.242, 3.309], [1.886, 3.222, 1.643], [2.029, 7.562, 8.864], [5.936, 1.453, 4.748], [8.685, 3.232, 9.005], [8.314, 1.731, 10.966], [1.428, 1.906, 9.177], [2.037, 4.406, 8.83], [2.528, 6.271, 6.346], [7.349, 1.502, 6.99], [7.526, 10.747, 9.262], [6.179, 3.539, 0.676], [6.032, 9.944, 4.371], [8.499, 10.6, 0.861], [4.451, 7.979, 5.773]], "Si": [[6.089, 8.033, 0.169], [0.319, 1.295, 10.132], [6.004, 2.72, 2.019], [2.068, 8.283, 2.715], [9.548, 2.342, 0.438], [7.567, 9.682, 3.986], [2.348, 2.925, 8.341], [10.775, 10.131, 9.04], [2.125, 11.132, 3.817], [7.073, 6.949, 2.614], [8.341, 0.455, 1.973], [4.146, 6.489, 6.298], [3.712, 9.616, 0.659], [8.994, 9.214, 0.191], [11.047, 7.096, 0.988], [2.705, 1.29, 6.035], [5.943, 6.658, 8.856], [6.024, 4.791, 4.532], [10.241, 5.922, 6.349], [4.547, 1.308, 3.955], [9.257, 5.004, 1.939], [7.131, 2.25, 5.593], [4.73, 1.783, 9.617], [9.652, 3.41, 4.563], [2.464, 9.1, 9.101], [1.611, 6.206, 4.992]], "Zr": [[8.106, 1.325, 8.824], [0.93, 6.01, 9.156], [1.553, 3.017, 3.521], [4.766, 9.928, 5.923], [7.376, 3.805, 10.378], [5.767, 9.871, 9.09], [2.583, 1.458, 0.87], [8.331, 8.716, 7.09]]}}, "run_times": ["melt and quench on the learned potential PET-MAD-S 1.6, 3 runs (99 atoms): 2,905 to 3,921 s each on 4 vCPUs (Intel Xeon).", "r²SCAN+rVV10 relaxation in VASP, 6 runs (99 to 102 atoms): 249 to 480 s each on 16 vCPUs (AMD EPYC, Intel Xeon).", "r²SCAN response to a field in VASP, 4 runs (99 to 102 atoms): 1,076 to 1,520 s each on 16 vCPUs (AMD EPYC, Intel Xeon).", "r²SCAN+rVV10 force constants in VASP, 4 runs (99 to 102 atoms): 380 to 834 s each on 16 vCPUs (AMD EPYC).", "r²SCAN+rVV10 elastic constants in VASP, 6 runs (99 to 102 atoms): 685 to 1,201 s each on 16 vCPUs (AMD EPYC, Intel Xeon).", "HSE06 levels in VASP, 4 runs (99 to 102 atoms): 120 to 177 s each on 16 vCPUs (AMD EPYC, Intel Xeon).", "r²SCAN optical spectrum in VASP, 4 runs (99 to 102 atoms): 365 to 854 s each on 16 vCPUs (AMD EPYC, Intel Xeon).", "melt and quench on the learned potential PET-MAD-S 1.6 (with VASP's single points, to correct its pressure), 3 runs (99 to 102 atoms): 5,544 to 5,961 s each on 4 vCPUs (AMD EPYC).", "r²SCAN response to a field in VASP (again, by damped steps, as the Born charges had missed their sum rule) (102 atoms): 1,832 s on 16 vCPUs (AMD EPYC)."]}